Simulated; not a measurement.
{"formula": "Ag14Sn2Te9", "space_group": "P-1", "property": "band gap", "method": {"name": "HSE06, without phonons or spin–orbit coupling, but for the values that name the coupling", "program": "dft", "known_error": "In our tests on 80 compounds of Cu or Ag, HSE06 missed the measured gap by 0.35 eV on average, and was usually too narrow."}, "notes": ["HSE06's band edges were sought on its k-mesh, at points where the ground state's bands lie at or near their edges, and where its own levels pointed to a narrower gap. So a place that symmetry doesn't fix is usually taken from those bands, and is only rough.", "The change that spin–orbit coupling makes to the gap is from HSE06 made self-consistent with it.", "Coordinates of k are in the reciprocal axes of the conventional cell."], "caution": "The crystal's structure or ground state is in some doubt; see the notes after the results.", "values": {"band_gap_eV": 0.82, "gap_type": "indirect", "valence_top_at": "near k = (0.25, 0.17, 0.38)", "conduction_bottom_at": "Γ", "least_direct_gap_eV": 0.96, "least_direct_gap_at": "Γ", "band_gap_with_spin_orbit_eV": 0.78, "gap_type_with_spin_orbit": "direct, or nearly so", "least_direct_gap_with_spin_orbit_eV": 0.78}, "structure": {"cell": {"a": 7.571, "b": 8.73, "c": 10.866, "alpha": 86.82, "beta": 83.51, "gamma": 64.55}, "sites": [["Ag", "2i", 0.0248, 0.6474, 0.0365], ["Ag", "2i", 0.0455, 0.9359, 0.7417], ["Ag", "2i", 0.0738, 0.5914, 0.5729], ["Ag", "2i", 0.1682, 0.8521, 0.4435], ["Ag", "2i", 0.3158, 0.0551, 0.0752], ["Ag", "2i", 0.3328, 0.7047, 0.8932], ["Ag", "2i", 0.3293, 0.0211, 0.5981], ["Sn", "2i", 0.4182, 0.3038, 0.6918], ["Te", "1a", 0, 0, 0], ["Te", "2i", 0.0018, 0.3225, 0.6927], ["Te", "2i", 0.2781, 0.1112, 0.3327], ["Te", "2i", 0.363, 0.3387, 0.9657], ["Te", "2i", 0.3949, 0.661, 0.638]], "relaxed_in": "r²SCAN+rVV10", "starting_structure": "a calculated one from the Alexandria database"}, "ground_state": {"method": "r²SCAN+rVV10", "program": "dft", "energy_above_hull_meV_per_atom": 79, "band_gap_eV": 0.51, "band_gap_with_spin_orbit_eV": 0.46, "magnetic_order": "none"}, "notes_on_the_results": {"notes": ["At their nearest, the two edges' k-points lie 0.29 Å⁻¹ apart.", "The remaining notes are on the crystal's structure and ground state.", "Started from a learned potential's guess instead, DFT relaxes the crystal into another form, with space group P-1 and 25.48 Å³ per atom, which is 7 meV per atom lower, and which the energy above the hull doesn't count."]}, "run_times": {"this_property": ["HSE06 single point with band energies (25 atoms, 18 k-points, bands at 10 k-points): 94 s on 32 vCPUs (Intel Xeon).", "HSE06 single point with band energies (25 atoms, 8 k-points, bands at 1 k-point): 90 s on 16 vCPUs (Intel Xeon).", "HSE06 single point (25 atoms, 18 k-points): 62 s on 32 vCPUs (Intel Xeon).", "HSE06+SOC single point with band energies (25 atoms, 8 k-points, bands at 1 k-point): 8.6 min on 32 vCPUs (Intel Xeon).", "Together these used 6.4 vCPU-hours."]}}